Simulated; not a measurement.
{"formula": "Pu2N2Se", "space_group": "P-3m1", "property": "relaxed structure and formation energy", "method": {"name": "r²SCAN", "program": "dft", "known_error": "On compounds of Pa to Cm in our tests, with or without rVV10, it missed over 50 measured formation enthalpies by 0.07 to 0.08 eV per atom and 147 volumes by 2.2% on average."}, "notes": ["A learned potential took the relaxation's first steps, and DFT finished it. No distortion of lower symmetry was looked for, except any that an order of spins or orbitals brings, so the crystal may be unstable against one.", "In our tests the cohesive energies of Th to Cm missed by up to 1 eV per atom.", "The density takes Pu's mass number as 244.", "A partly filled 5f shell has several states in r²SCAN, and a calculation can end in one that is up to 0.1 eV per atom above the lowest, with another gap and another ranking of the magnetic orders.", "The moments on plutonium are the spins alone, without the orbital moment, which opposes the spin and is usually as large or larger. The real moments on plutonium, and their order, may be quite different, or they may vanish.", "Plutonium has no stable isotope, so this crystal is radioactive.", "r²SCAN can choose the wrong magnetic order, or give one to a crystal that really has none."], "caution": "Some of these results are doubtful; see the notes after them.", "values": {"formation_energy_eV_per_atom": -1.699, "cohesive_energy_eV_per_atom": 5.42, "band_gap_eV": 0.27, "gap_is_direct": false, "least_direct_gap_eV": 0.39, "density_g_per_cm3": 11.09, "volume_Å3_per_atom": 17.82, "magnetic_order": "ferromagnetic", "kind_of_order_is_decided_in_this_method": false, "net_moment_μB_per_formula_unit": 8.0, "dimensions_of_bonding": 3, "is_polar": false, "nearest_neighbours_Å": {"Pu–N": 2.25, "Pu–Se": 3.03}, "neighbours": {"Pu": "4 N (1 at 2.25 and 3 at 2.30 Å) and 3 Se at 3.03 Å", "N": "4 Pu (1 at 2.25 and 3 at 2.30 Å)", "Se": "6 Pu at 3.03 Å"}, "shortest_distances_of_other_pairs_Å": {"Pu–Pu": 3.57}}, "structure": {"cell": {"a": 3.862, "c": 6.897}, "sites": [["Pu", "2d", "1/3", "2/3", 0.2976], ["N", "2d", "1/3", "2/3", 0.6234], ["Se", "1a", 0, 0, 0]], "relaxed_in": "r²SCAN", "before_relaxation": {"source": "a calculated one from the Alexandria database", "left_out_as_compressed": true, "compared_with": "the relaxed cell, which is over 3% larger"}}, "notes_on_the_results": {"notes": ["Through its 4 N and 3 Se, Pu shares edges with 12 Pu, and corners with 3 Pu.", "The formation energy is relative to distorted δ-Pu (not its usual form, antiferromagnetic in r²SCAN, unlike the real metal), N₂ molecules and trigonal Se.", "No energy above the hull was calculated in this method.", "The magnetic order is undecided, since the states that were compared may fill their orbitals differently.", "An order of the f orbitals strains the crystal by up to 0.5% and shifts atoms by up to 0.03 Å, which is averaged out in the structure that is given. Before that averaging, half of Pu has 4 N (2 at 2.27, 1 at 2.29 and 1 at 2.34 Å) and half has 4 N at 2.23 to 2.30 Å.", "The band gap is indirect, from Γ to M. Both edges of the gap belong to the majority spin. The least direct gap within one spin lies at Γ. r²SCAN puts the filled 5f levels of plutonium too high and the empty ones too low, so the real gap may be much wider than r²SCAN's. Spin–orbit coupling, which is left out, splits the 5f bands of plutonium, and may change the band gap markedly.", "The f electrons can settle in several states here, and a plain start needn't reach the lowest. So after a first relaxation and search of the magnetic orders, the DFT code searched for it, on coarse settings and with no symmetry imposed. The r²SCAN structure and order were then found again, starting from that search's orbitals, which may have less symmetry than the structure that is given. A lower state may still exist, as in a larger cell. Each search of the orbitals was also tried with a negligible U, of 10⁻⁶ eV, which can change where it ends. The crystal isn't compared with competing phases, since their orbitals weren't searched in that way. The ground state wasn't run with spin–orbit coupling, since such a run can't be started from chosen orbitals here."]}, "run_times": {"relaxation_and_ground_state": ["The learned potential PET-OMat, first guess at the structure, which DFT may not use (5 atoms): 10 s on 4 vCPUs (AMD EPYC).", "r²SCAN single point, 28 runs (spin-polarised): from 28 s (5 atoms, 576 k-points, light settings) to 60 min (10 atoms, 676 k-points) on 4 vCPUs, summing to 5.5 h.", "r²SCAN single point, 7 runs (10 atoms, spin-polarised): from 28 s (676 k-points) to 5.5 min (144 k-points) on 16 vCPUs (Intel Xeon), summing to 12 min.", "r²SCAN single point, 2 runs (10 atoms, spin-polarised): 2.0 min (144 k-points) and 10 min (676 k-points) on 8 vCPUs (Intel Xeon).", "r²SCAN relaxation, 4 runs (spin-polarised): from 75 s (5 atoms, 576 k-points, 8 steps) to 8.2 min (10 atoms, 280 k-points, 2 steps) on 16 vCPUs (Intel Xeon), summing to 16 min.", "r²SCAN relaxation, 8 runs (spin-polarised): from 9.0 min (10 atoms, 108 k-points, 6 steps) to 2.7 h (10 atoms, 676 k-points, 5 steps) on 4 vCPUs (Intel Xeon), summing to 5.6 h.", "r²SCAN search for the lowest filling of the orbitals, 2 runs (10 atoms, 36 k-points, spin-polarised, light settings): 91 s to 3.1 min each on 8 vCPUs (Intel Xeon).", "r²SCAN search for the lowest filling of the orbitals, 4 runs (36 k-points, spin-polarised, light settings): from 47 s (5 atoms) to 4.5 min (10 atoms) on 4 vCPUs (Intel Xeon), summing to 8.1 min.", "r²SCAN single point, with its SCF unconverged (10 atoms, 144 k-points, spin-polarised): 14 min on 4 vCPUs (Intel Xeon).", "r²SCAN single point with band energies, 2 runs (5 atoms, 480 k-points, spin-polarised): 4.2 min (bands at 14 k-points) and 5.8 min (bands at 676 k-points) on 4 vCPUs (Intel Xeon).", "Together these used 57 vCPU-hours."]}}